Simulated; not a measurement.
{"formula": "KZnAlF6", "space_group": "Pnma", "property": "band gap", "method": {"name": "HSE06, without phonons or spin–orbit coupling, but for the values that name the coupling", "program": "dft"}, "values": {"band_gap_eV": 7.64, "gap_type": "direct", "valence_top_at": "Γ", "conduction_bottom_at": "Γ", "least_direct_gap_eV": 7.64, "band_gap_with_spin_orbit_eV": 7.63}, "structure": {"cell": {"a": 6.815, "b": 7.013, "c": 9.671}, "sites": [["K", "4c", 0.0106, 0.25, 0.3814], ["Zn", "4c", 0.1921, 0.25, 0.7299], ["Al", "4a", 0, 0, 0], ["F", "4c", 0.0646, 0.25, 0.0181], ["F", "4c", 0.425, 0.25, 0.844], ["F", "8d", 0.1103, 0.5036, 0.8315], ["F", "8d", 0.2337, 0.5591, 0.075]], "relaxed_in": "r²SCAN", "starting_structure": "a calculated one from the Open Quantum Materials Database"}, "ground_state": {"method": "r²SCAN", "program": "dft", "energy_above_hull_meV_per_atom": 0, "band_gap_eV": 5.9, "magnetic_order": "none"}, "notes_on_the_results": {"notes": ["The gap with spin–orbit coupling is HSE06's, less the 0.01 eV that the coupling takes from the gap in r²SCAN on this structure.", "The remaining notes are on the crystal's structure and ground state.", "The crystal's relaxation began in space group P2_1/c with 36 atoms in the primitive cell, and ended within 0.03 Å of the higher symmetry of space group Pnma."], "on_the_method": {"known_error": "In our tests on 19 halides to which it gave over 6 eV, HSE06 was 2 eV narrower than the measured gap on average."}}, "run_times": {"this_property": ["HSE06 single point with band energies (36 atoms, 18 k-points, bands at 6 k-points): 21 s on 16 vCPUs (AMD EPYC).", "r²SCAN+SOC single point with band energies (36 atoms, 24 k-points, with a search for the band edges over many further k-points): 29 s on 16 vCPUs (Intel Xeon).", "Together these used 13 vCPU-minutes.", "Of these, the runs added for a study of the band edges with spin–orbit coupling (methods run: r²SCAN+SOC) used 7.7 vCPU-minutes.", "A calculation may also rest on runs that weren't added for it."]}}